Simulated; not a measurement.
{"formula": "PdAuF5", "space_group": "C2/c", "property": "magnetic ground state among collinear orders", "method": {"name": "r²SCAN", "program": "dft", "known_error": "On insulators without a U in our tests, it told rightly whether a magnet has a net moment or is an antiferromagnet in 124 of 135, missed measured ordered moments by 0.4 μB on average, and gave an order to 9 of 22 that really have none. Its competing phases and elements may have used any of our builds. Put on one zero, their energies agreed within 0.13 meV per atom in nine of ten, but about one magnetic run in fifty ended in another state."}, "notes": ["The moments are spins alone, and a site's is that within a sphere whose radius is about 0.4 of its atom's shortest bond.", "A label such as F1 counts that element's sites, in the structure's order.", "The values with spin–orbit coupling rest on a further run, with no atom moved and the spins started along c. All the others leave it out.", "The ground state's band edges weren't searched for again with spin–orbit coupling, so its gap with that may be too wide. The ground state's two gaps alone don't show whether spin–orbit coupling has inverted the bands.", "With spin–orbit coupling a gap in r²SCAN is usually too narrow, unless the bands are inverted, so it needn't be nearer the real one than the gap without."], "caution": "Some of these results are doubtful; see the notes after them.", "values": {"magnetic_order": "antiferromagnetic", "kind_of_order_is_decided_in_this_method": true, "net_moment_μB_per_formula_unit": 0.0, "site_moments_μB": {"Pd": [0.51, -0.51], "Au": [0.36, -0.36], "F1": [0.08, -0.08], "F3": [0.03, -0.03]}, "with_spin_orbit": {"sizes_of_spin_moments_μB": {"Pd": 0.51, "Au": 0.32}}, "without_it_on_the_same_k_points": {"sizes_of_spin_moments_μB": {"Pd": 0.51, "Au": 0.36}}, "list_of_orders": [{"order": "the ground state's order (spins opposed in none of the Au–Pd pairs at 3.49 Å and all at 3.98 Å)", "energy_meV_per_magnetic_atom": -5.9}, {"order": "spins opposed in half of the Au–Pd pairs at 3.49 Å and all at 3.98 Å", "energy_meV_per_magnetic_atom": -2.8}, {"order": "Au opposed to Pd (spins opposed in all of the Au–Pd pairs at 3.49 Å and all at 3.98 Å)", "energy_meV_per_magnetic_atom": 0}, {"order": "no moments", "energy_meV_per_magnetic_atom": 41}]}, "structure": {"cell": {"a": 6.106, "b": 9.678, "c": 7.62, "beta": 102.6}, "sites": [["Pd", "4a", 0, 0, 0], ["Au", "4e", 0, 0.3608, 0.25], ["F", "4e", 0, 0.925, 0.25], ["F", "8f", 0.0597, 0.1972, 0.4288], ["F", "8f", 0.1737, 0.4792, 0.9238]], "relaxed_in": "r²SCAN", "starting_structure": "a calculated one from the Alexandria database"}, "ground_state": {"method": "r²SCAN", "program": "dft", "energy_above_hull_meV_per_atom": 109}, "notes_on_the_results": {"notes": ["By their coarse meshes of k-points, the list's energies can be several meV off.", "Spins are parallel out to 3.81 Å, and opposed in all of the Au–Pd pairs at 3.98 Å and in none at 4.16 Å. The spins form alternating (1 0 −2) layers, 1.8 Å apart. The pairs that F bridges at over 140° are Au–F–Pd at 3.98 Å (151°), all opposed.", "This is the lowest state found from 12 collinear starts. The list's distances and energies, per Pd or Au atom, are from rougher runs with fewer k-points, on the structure relaxed from parallel spins. With the two compared states relaxed and with the full k-points, this state lies 6.3 meV per Pd or Au atom below the state that parallel spins led to. Some spins of a parallel start turned over by themselves, so there is no relaxed parallel state to compare with.", "Without a U, the gap in r²SCAN of a compound with moments on an open d shell can be several times too narrow."]}}